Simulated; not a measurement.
{"formula": "YMgCu2Ga2", "space_group": "P-3m1", "property": "optical response and colour of a metal", "method": {"name": "r²SCAN", "program": "dft", "known_error": "In our tests on 21 metals, its reflectance near 633 nm missed the measured one by 4 percentage points in the median, but by 19 to 28 in copper, TiN and AuAl₂, and in an earlier test by 38 in VN."}, "notes": ["The spectrum is that of independent particles, without local fields or spin–orbit coupling. The free electrons' damping isn't calculated, but taken as 0.1 eV. The transitions between bands are smeared by 0.1 eV, and their lifetimes, which would smooth peaks and dips, are left out.", "A reflectance is a flat surface's at normal incidence, and the colour is that of its mirror reflection in daylight. They and ε are means over polarisations. The film is free-standing and has that mean ε, and the sunlight is AM1.5G. The sphere is far smaller than the wavelength, and a value for a range is a mean over photon energy. The dip is the lowest clear local minimum from 390 to 750 nm, and its place is only rough.", "r²SCAN puts the filled d bands of Cu too high, so any transitions from them begin too low, in a true metal by some tenths of an eV.", "The lowest plasmon is taken as the first energy at which ε₁ rises through zero with an ε₂ under 2, or under 5 if that zero is sharp. The strongest peak of energy loss can lie far higher. Over 8 eV ε₁ often grazes zero, so the plasmon can be many eV wide, and another zero could have counted. Its energy hasn't been tested against measurement."], "structure": {"cell": {"a": 4.213, "c": 6.773}, "sites": [["Y", "1a", 0, 0, 0], ["Mg", "1b", 0, 0, 0.5], ["Cu", "2d", "1/3", "2/3", 0.3051], ["Ga", "2d", "1/3", "2/3", 0.7195]], "relaxed_in": "r²SCAN", "starting_structure": "a calculated one from the Alexandria database"}, "values": {"unscreened_plasma_energy_of_free_electrons_eV": 5.71, "least_unscreened_plasma_energy_over_polarisations_eV": 4.79, "polarisation_of_plasmon_and_onset": "across c", "lowest_plasmon_eV": 13.79, "interband_onset_eV": null, "reflectance_percent": {"450 nm": 46, "550 nm": 44, "633 nm": 56, "650 nm": 62}, "permittivity_at_633_nm": {"ε1": -5.1, "ε2": 9.5}, "dip_in_reflectance": {"wavelength_nm": 400, "reflectance_percent": 43}, "interband_ε2": {"0.5 eV": 46, "0.75 eV": 41, "1 eV": 29, "1.25 eV": 26, "1.5 eV": 18, "2 eV": 9.1, "3 eV": 11, "5 eV": 9.4}, "plasmonic_quality_−ε1/ε2_at_633_nm": 0.53, "colour_CIELAB": {"L*": 74, "a*": 5, "b*": 0, "C*": 5}, "sunlight_absorbed_by_an_opaque_piece_percent": 36, "daylight_through_a_10_nm_film_percent": 38, "width_of_hyperbolic_range_eV": 0.0, "absorption_of_a_small_sphere_in_water_um2_per_um3": {"400 to 700 nm": 22, "700 to 1350 nm": 4.4}, "mean_interband_ε2_from_800_to_2500_nm": 32}, "ground_state": {"method": "r²SCAN", "program": "dft", "energy_above_hull_meV_per_atom": 34, "magnetic_order": "none"}, "notes_on_the_results": {"notes": ["The free electrons' plasma energy is 5.71 eV (6.1 across c and 4.8 along c). The plasmon is given for light polarised across c, where the crystal conducts best. That polarisation's ε₁ first rises through zero at 2.11 eV, but with an ε₂ of 7.9 that is too damped to count as a plasmon. The lowest zero that is sharp, or has little loss, is the plasmon at 13.79 eV.", "Up to 8 eV, the mean ε₂ of the transitions between bands has a local peak of 13 at 2.5 eV. For light polarised across c, the ε₂ of the transitions between bands is already over 1 at 0.3 eV, the lowest energy that is looked at, so no onset is given. A clear window, in which it stays under 1 just above the plasmon, is looked for only where the plasmon lies under 5 eV.", "At 633 nm, depending on the polarisation, it reflects 55% across c and 60% along c, a contrast of 5 points.", "Between 0.5 and 5 eV, a small sphere of it in water absorbs with its most prominent peak at 1.98 eV, where its cross-section for each volume is 28 μm² per μm³ and ε is −3.6 + 6.0i for the polarisation that absorbs most. By 5 eV that cross-section has risen further, to 57. The sphere's plasmon needs ε₁ near −3.5 and a small ε₂.", "From 2.12 eV to 2.52 eV, ε₁ is negative for one polarisation and positive for another, and that is the widest of several such stretches. But to count as hyperbolic it has to be larger in size than ε₂ in both, and no such range is 0.05 eV wide. Within that stretch it comes nearest at 2.32 eV, where ε is 2.2 + 11i across c and −3.2 + 11i along c."]}, "run_times": {"this_property": ["r²SCAN single point with independent-particle optics (6 atoms, 700 k-points, 81 bands, k·p interpolation between the k-points): 53 s on 4 vCPUs (AMD EPYC)."]}}